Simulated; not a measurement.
{"formula": "CsGa(SeO3)2", "space_group": "C2/m", "property": "Bader charges", "method": {"name": "r²SCAN, with Bader's analysis of the density", "program": "our DFT code", "known_error": "In our tests on over 100 crystals, our DFT code's and VASP's mean charges of an element differed by 0.01 e in the median, and by about 0.3 e at most, in perchlorates, where our DFT code's match a calculation with all the electrons."}, "notes": ["A Bader charge is not an oxidation state: in a salt it's usually smaller, and in an alloy it also counts how the atoms share the space.", "Our own script averages the atoms' charges, and gives any maximum of the density on a bond between two like atoms of a non-metal or metalloid to those atoms.", "The remaining notes are on the crystal's structure and ground state.", "The gap in r²SCAN is typically 20 to 30% too narrow, by our tests."], "structure": {"cell": {"a": 13.901, "b": 5.495, "c": 18.398, "beta": 107.7}, "sites": [["Cs", "2a", 0, 0, 0], ["Cs", "2d", 0, 0.5, 0.5], ["Cs", "4i", 0.0495, 0, 0.7073], ["Ga", "4i", 0.299, 0, 0.6347], ["Ga", "4i", 0.3433, 0, 0.1279], ["Se", "4i", 0.2061, 0, 0.4543], ["Se", "4i", 0.2359, 0, 0.9445], ["Se", "4i", 0.2418, 0, 0.2666], ["Se", "4i", 0.4454, 0, 0.8196], ["O", "4i", 0.1799, 0, 0.5396], ["O", "4i", 0.346, 0, 0.018], ["O", "4i", 0.3449, 0, 0.2355], ["O", "4i", 0.4207, 0, 0.7229], ["O", "8j", 0.0344, 0.2763, 0.8479], ["O", "8j", 0.1332, 0.242, 0.4109], ["O", "8j", 0.2258, 0.2595, 0.6721], ["O", "8j", 0.2429, 0.26, 0.1076]], "relaxed_in": "r²SCAN", "starting_structure": "a measured one from the Crystallography Open Database"}, "values": {"mean_charges_e": {"Cs": 0.91, "Ga": 2.05, "Se": 2.04, "O": -1.17}, "mean_basin_volumes_Å3": {"Cs": 36.3, "Ga": 7.1, "Se": 15.8, "O": 15.1}}, "ground_state": {"method": "r²SCAN", "program": "our DFT code", "energy_above_hull_meV_per_atom": 0, "magnetic_order": "none"}, "run_times": {"this_property": ["Our DFT code, r²SCAN single point with Bader charges (40 atoms, 80 k-points): 35 s on 16 vCPUs (AMD EPYC)."]}}